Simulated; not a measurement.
{"material": "Hf0.5Zr0.5O2 with uncompensated vacancies on 1.56% of the O sites, as a (111) film at -2% biaxial strain", "series": ["Hf0.5Zr0.5O2 with n uncompensated anion vacancies, in a cell of 32 formula units, as a (111) film at -2% strain: the number n changes", "Hf0.5Zr0.5O2 with 1 uncompensated anion vacancy, in a cell of 32 formula units, as a (111) film: the strain changes", "Fluorite oxides with 1 uncompensated anion vacancy, in a cell of 32 formula units, as a (111) film at -2% strain: the host changes"], "method": "Plane-wave PAW DFT in our DFT code, with static nuclei, in a neutral periodic cell of 32 formula units, Hf16Zr16O63. Structures were searched with the learned potential PET-MAD, which also proposed the steps, and relaxed on r²SCAN+rVV10's forces at the k-point (¼, ¼, ¼). Values in r²SCAN, PBEsol and LDA are each relaxed again in that functional, on its own lattice, and HSE06's are single points on the r²SCAN+rVV10 structures. Energies, gaps and charges are taken on four k-points that include Γ, after a search for lower electronic states, which also tries spin in the main method, and in the others if the gap is narrow. A gap is between the last filled and the first empty level there, a defect's included. The smooth cutoff is centred at 570 eV, or 510 eV in HSE06. The film is a bulk cell with no surfaces, whose plane is held at this strain from the same composition's stress-free polar phase (positive is tensile). It can stretch and shear out of that plane. The polar phase's long axis is a, its polar and spacer layers alternate along b, and its polar axis is c. Space groups are those of the pure oxides. Each phase was tested for a plateau by relaxing its atoms further, towards 0.001 eV/Å, and then its cell if they moved, and any fall of over 0.5 meV per formula unit was kept. The cations are in one fixed quasi-random arrangement. Coordinations are Hoppe's effective ones, with their weighted bond lengths. Uncompensated vacancies were put in one at a time, and r²SCAN+rVV10 tried each on every distinct site of each stress-free phase. The search for the tetragonal phase leans against forms in which Hf and Zr lose their eighth bond, and of two searches for a sevenfold phase, one that keeps it whole is preferred to one that half collapses. Each rival phase is clamped to the same plane, in the lowest of the orientations that fit it best. The polar phase has the film's named orientation, and is listed again in its own lowest one, which is the fair match for its rivals. Lattices are in the first one's axes. The orientations that are tried follow the pure phase's shape and symmetry, so with dopants or vacancies an untried one can lie lower. The other methods keep the main one's orientations, which needn't be their lowest, as the functionals differ in how far they favour a denser one. A phase that wasn't found may last in an orientation that fits less well. Two cells' levels are lined up by the mean electrostatic potential at their O atoms. There is no vibrational, surface or interface energy.", "known_errors": ["The checks against measurements give mean differences, for r²SCAN+rVV10 unless another method is named. Our marks were set beforehand. A value's is in brackets, and changes between compositions or stresses have to be within 50% of their size, with 80% going the right way.", "The polar phase's lattice constants, against measured ones of HfO2 with Ce, Y or Zr and of ZrO2: 0.6% off on 16 values (mark 1%). This met our marks.", "The HSE06 gap, against a film of Hf0.5Zr0.5O2: 6% too high on 1 value (mark 10%). This met our marks.", "The tetragonal phase's energy over the monoclinic's at 0 K, against the heats of that change in hot HfO2 and ZrO2: 28% too high on 2 values (mark 30%); the change is 98% off. This missed our marks.", "Whether the dopants with which one lab found a high remanent polarisation (Y, La, Sr, Ba, Nd, Sm and Er) favour polar over monoclinic HfO2, at 6.25%, more than those with a low one (Al, Ga, In, Mg, Co and Ni): 42 of 42 pairs go the right way. This met our marks. The order within either group wasn't tested.", "Which way HfO2's phases move with more Y, Sr, Ba, Mg or Ce, against experiment: 5 of 6 go the right way. This met our marks. The wrong one is Mg's.", "Other dopants weren't checked, nor the effects of vacancies or strain.", "VASP's r²SCAN+rVV10 differs by 6% on 23 energies (of 36 meV per formula unit on average).", "In undoped crystals, on 33 energies (of 47 meV per formula unit on average), the differences from the RPA are 6% for r²SCAN+rVV10, 33% for r²SCAN, 13% for PBEsol, 35% for LDA and 50% for HSE06.", "A doped cell's stress-free phases are searched twice, the second time harder. So a lower form may remain.", "Another quasi-random arrangement of the dopants changed 84 energies between phases by 24% on average, and 28 meV per formula unit at most."], "doubts": ["Some of these results are doubtful; see the notes after them."], "energy_over_the_polar_phase_meV_per_formula_unit": {"monoclinic (P2₁/c)": {"r²SCAN+rVV10": 16.5, "r²SCAN": -1.4, "PBEsol": 6.6, "LDA": 23.6, "HSE06": -15.8, "methods_agree_on_the_sign": "no"}, "antipolar orthorhombic (Pbca)": {"r²SCAN+rVV10": -23.3, "r²SCAN": -19.7, "PBEsol": -20.0, "LDA": -21.8, "HSE06": -17.6, "methods_agree_on_the_sign": "yes"}, "tetragonal (P4₂/nmc)": {"r²SCAN+rVV10": 27.6, "r²SCAN": 21.2, "PBEsol": 19.7, "LDA": 24.4, "HSE06": 12.3, "methods_agree_on_the_sign": "yes"}, "best-oriented polar": {"r²SCAN+rVV10": -0.3, "r²SCAN": -0.3, "PBEsol": -0.3, "LDA": -0.2, "HSE06": -0.4, "methods_agree_on_the_sign": "too close to tell"}}, "lowest_of_these": {"r²SCAN+rVV10": "antipolar", "r²SCAN": "antipolar", "PBEsol": "antipolar", "LDA": "antipolar", "HSE06": "antipolar or monoclinic (within 2 meV)"}, "changes": {"from": "Hf0.5Zr0.5O2 with uncompensated vacancies on 1.56% of the O sites, as a (111) film at 0% biaxial strain", "the monoclinic (P2₁/c) phase's energy over that of the polar phase in the film's named orientation, in meV per formula unit": {"r²SCAN+rVV10": -35.5, "r²SCAN": -33.2, "PBEsol": -34.9, "LDA": -39.7, "HSE06": -33.3, "methods_agree_on_the_sign": "yes", "note": "In the other case a cell that this rests on has partly collapsed towards another phase or variant."}, "the antipolar orthorhombic (Pbca) phase's energy over that of the polar phase in the film's named orientation, in meV per formula unit": {"r²SCAN+rVV10": -5.7, "r²SCAN": -5.9, "PBEsol": -4.9, "LDA": -4.8, "HSE06": -5.8, "methods_agree_on_the_sign": "yes"}, "the tetragonal (P4₂/nmc) phase's energy over that of the polar phase in the film's named orientation, in meV per formula unit": {"r²SCAN+rVV10": -24.5, "r²SCAN": -33.1, "PBEsol": -30.0, "HSE06": -39.8, "methods_agree_on_the_sign": "yes"}, "the best-oriented polar phase's energy over that of the polar phase in the film's named orientation, in meV per formula unit": {"r²SCAN+rVV10": -0.3, "r²SCAN": -0.3, "PBEsol": -0.3, "LDA": -0.2, "HSE06": -0.4, "methods_agree_on_the_sign": "too close to tell"}, "the polar phase's gap, in eV": {"r²SCAN+rVV10": -0.05, "r²SCAN": -0.04, "PBEsol": -0.05, "LDA": -0.05, "HSE06": -0.04, "methods_agree_on_the_sign": "yes"}, "the polar phase's last filled and first empty levels, in eV": {"HSE06": [0.08, 0.03]}}, "phases": {"polar orthorhombic (Pca2₁)": {"search": "PET-MAD relaxed 1 start, of which 1 kept this phase, and r²SCAN+rVV10 refined 2.", "r²SCAN+rVV10": {"a_b_c_A": [5.202, 5.007, 5.021], "angles_deg": [88.4, 88.6, 88.6], "volume_per_cation_site_A3": 32.67, "by_element": {"Hf": {"coordination": 6.8, "bond_A": 2.118, "bader_charge_e": 2.72}, "Zr": {"coordination": 6.6, "bond_A": 2.128, "bader_charge_e": 2.61}, "O": {"coordination": 3.4, "bond_A": 2.122, "bader_charge_e": -1.35}}, "mean_anion_shifts_from_fluorite_A": {"tetragonal_along_a": 0.357, "polar_along_c": 0.309, "antipolar_along_c": 0.303}, "mean_stress_in_the_plane_GPa": -8.5, "rms_shift_from_the_pure_phase_A": 0.05}, "r²SCAN": {"a_b_c_A": [5.216, 5.02, 5.04], "angles_deg": [88.4, 88.6, 88.6]}, "PBEsol": {"a_b_c_A": [5.194, 5.003, 5.016], "angles_deg": [88.4, 88.6, 88.6]}, "LDA": {"a_b_c_A": [5.151, 4.965, 4.971], "angles_deg": [88.4, 88.6, 88.6]}, "gap_eV": {"r²SCAN+rVV10": 1.73, "r²SCAN": 1.71, "PBEsol": 1.38, "LDA": 1.35, "HSE06": 2.37}, "lowest_sites_found": [{"what": "anion vacancy", "bonded_sites": ["Zr", "Zr", "Zr", "Zr"]}]}, "monoclinic (P2₁/c)": {"search": "PET-MAD relaxed 2 starts, of which 0 kept this phase, and r²SCAN+rVV10 refined 1.", "r²SCAN+rVV10": {"a_b_c_A": [5.041, 5.157, 5.345], "angles_deg": [83.5, 86.8, 88.7], "volume_per_cation_site_A3": 34.46, "by_element": {"Hf": {"coordination": 6.4, "bond_A": 2.113, "bader_charge_e": 2.73}, "Zr": {"coordination": 6.1, "bond_A": 2.12, "bader_charge_e": 2.61}, "O": {"coordination": 3.3, "bond_A": 2.12, "bader_charge_e": -1.35}}, "mean_stress_in_the_plane_GPa": -2.7}, "r²SCAN": {"a_b_c_A": [5.053, 5.172, 5.369], "angles_deg": [83.4, 86.8, 88.7]}, "PBEsol": {"a_b_c_A": [5.036, 5.155, 5.345], "angles_deg": [83.4, 86.7, 88.7]}, "LDA": {"a_b_c_A": [4.995, 5.114, 5.285], "angles_deg": [83.6, 86.8, 88.7]}, "gap_eV": {"r²SCAN+rVV10": 1.74, "r²SCAN": 1.74, "PBEsol": 1.4, "LDA": 1.36, "HSE06": 2.4}, "last_filled_and_first_empty_levels'_shifts_from_the_polar_phase_eV": {"HSE06": [0.05, 0.08]}, "lowest_sites_found": [{"what": "anion vacancy", "bonded_sites": ["Zr", "Zr", "Zr", "Zr"]}]}, "antipolar orthorhombic (Pbca)": {"search": "PET-MAD relaxed 4 starts, of which 4 kept this phase, and r²SCAN+rVV10 refined 3.", "r²SCAN+rVV10": {"a_b_c_A": [5.201, 4.983, 5.02], "angles_deg": [88.7, 88.6, 88.9], "volume_per_cation_site_A3": 32.5, "by_element": {"Hf": {"coordination": 6.8, "bond_A": 2.122, "bader_charge_e": 2.73}, "Zr": {"coordination": 6.6, "bond_A": 2.13, "bader_charge_e": 2.61}, "O": {"coordination": 3.4, "bond_A": 2.124, "bader_charge_e": -1.35}}, "mean_stress_in_the_plane_GPa": -8.0}, "r²SCAN": {"a_b_c_A": [5.212, 4.997, 5.037], "angles_deg": [88.7, 88.6, 88.9]}, "PBEsol": {"a_b_c_A": [5.194, 4.978, 5.014], "angles_deg": [88.7, 88.6, 88.8]}, "LDA": {"a_b_c_A": [5.154, 4.94, 4.97], "angles_deg": [88.7, 88.6, 88.8]}, "gap_eV": {"r²SCAN+rVV10": 1.78, "r²SCAN": 1.75, "PBEsol": 1.4, "LDA": 1.36, "HSE06": 2.42}, "last_filled_and_first_empty_levels'_shifts_from_the_polar_phase_eV": {"HSE06": [-0.06, -0.01]}, "lowest_sites_found": [{"what": "anion vacancy", "bonded_sites": ["Zr", "Zr", "Zr", "Zr"]}]}, "tetragonal (P4₂/nmc)": {"search": "PET-MAD relaxed 3 starts, of which 1 kept this phase, and r²SCAN+rVV10 refined 2.", "r²SCAN+rVV10": {"a_b_c_A": [5.253, 5.104, 5.106], "angles_deg": [86.5, 87.1, 87.0], "volume_per_cation_site_A3": 34.08, "by_element": {"Hf": {"coordination": 6.3, "bond_A": 2.121, "bader_charge_e": 2.73}, "Zr": {"coordination": 6.1, "bond_A": 2.132, "bader_charge_e": 2.61}, "O": {"coordination": 3.2, "bond_A": 2.129, "bader_charge_e": -1.35}}, "mean_stress_in_the_plane_GPa": 1.7, "rms_shift_from_the_pure_phase_A": 0.26, "share_of_Hf_and_Zr_with_eight_bonds_of_those_that_vacancies_allow": 0.0}, "r²SCAN": {"a_b_c_A": [5.285, 5.121, 5.124], "angles_deg": [86.4, 86.9, 86.8]}, "PBEsol": {"a_b_c_A": [5.254, 5.109, 5.111], "angles_deg": [86.3, 86.9, 86.8]}, "LDA": {"a_b_c_A": [5.176, 5.059, 5.06], "angles_deg": [86.5, 87.4, 87.3]}, "gap_eV": {"r²SCAN+rVV10": 1.6, "r²SCAN": 1.6, "PBEsol": 1.19, "LDA": 1.14, "HSE06": 2.26}, "last_filled_and_first_empty_levels'_shifts_from_the_polar_phase_eV": {"HSE06": [0.02, -0.08]}, "lowest_sites_found": [{"what": "anion vacancy", "bonded_sites": ["Zr", "Zr", "Zr", "Zr"]}]}, "best-oriented polar": {"search": "PET-MAD relaxed 4 starts, of which 4 kept this phase, and r²SCAN+rVV10 refined 4.", "r²SCAN+rVV10": {"a_b_c_A": [5.202, 5.018, 5.012], "angles_deg": [88.4, 88.7, 88.5], "volume_per_cation_site_A3": 32.68, "by_element": {"Hf": {"coordination": 6.8, "bond_A": 2.118, "bader_charge_e": 2.72}, "Zr": {"coordination": 6.6, "bond_A": 2.129, "bader_charge_e": 2.61}, "O": {"coordination": 3.4, "bond_A": 2.122, "bader_charge_e": -1.35}}, "mean_stress_in_the_plane_GPa": -8.4}, "r²SCAN": {"a_b_c_A": [5.217, 5.035, 5.025], "angles_deg": [88.4, 88.7, 88.4]}, "PBEsol": {"a_b_c_A": [5.194, 5.013, 5.007], "angles_deg": [88.4, 88.7, 88.5]}, "LDA": {"a_b_c_A": [5.151, 4.969, 4.968], "angles_deg": [88.4, 88.6, 88.5]}, "gap_eV": {"r²SCAN+rVV10": 1.73, "r²SCAN": 1.71, "PBEsol": 1.38, "LDA": 1.35, "HSE06": 2.37}, "last_filled_and_first_empty_levels'_shifts_from_the_polar_phase_eV": {"HSE06": [0.0, 0.0]}}, "non-polar orthorhombic (Pbcn)": {"not_found": "It wasn't found without stress, so it wasn't tried as a film."}}, "r²SCAN+rVV10_structure_of_the_polar_phase": {"cell_A": [[10.403, 0.135, 0.135], [0.114, 10.013, 0.135], [0.114, 0.135, 10.041]], "fractional_positions": {"Hf": "0.0156 0.0075 0.0007; 0.0155 0.0078 0.5005; 0.9826 0.2400 0.7476; 0.0154 0.5069 0.5009; 0.9836 0.7411 0.2479; 0.2665 0.2416 0.5004; 0.2669 0.7397 0.5003; 0.4837 0.2422 0.2496; 0.4835 0.2413 0.7486; 0.5152 0.5076 0.0014; 0.5154 0.5077 0.5006; 0.4843 0.7408 0.2500; 0.7344 0.0103 0.7505; 0.7666 0.2389 0.9987; 0.7659 0.2400 0.5002; 0.7667 0.7405 0.0011", "Zr": "0.9839 0.2426 0.2485; 0.0118 0.5075 0.9967; 0.9851 0.7406 0.7507; 0.2346 0.0110 0.2519; 0.2341 0.0112 0.7488; 0.2660 0.2417 0.9988; 0.2339 0.5107 0.2492; 0.2338 0.5091 0.7521; 0.2681 0.7435 0.0021; 0.5163 0.0084 0.0011; 0.5149 0.0078 0.5001; 0.4837 0.7417 0.7483; 0.7352 0.0106 0.2508; 0.7349 0.5098 0.2507; 0.7342 0.5090 0.7509; 0.7675 0.7407 0.5003", "O": "0.1304 0.1453 0.1237; 0.1183 0.1481 0.3764; 0.1294 0.1469 0.6233; 0.1173 0.1482 0.8751; 0.0651 0.4150 0.1893; 0.1857 0.4143 0.4360; 0.0638 0.4118 0.6843; 0.1852 0.4178 0.9373; 0.1285 0.6470 0.1182; 0.1184 0.6493 0.3763; 0.1317 0.6486 0.6309; 0.0655 0.9132 0.1855; 0.1857 0.9133 0.4367; 0.0636 0.9153 0.6862; 0.1844 0.9122 0.9315; 0.3823 0.1069 0.1265; 0.3679 0.1067 0.3755; 0.3820 0.1063 0.6258; 0.3686 0.1054 0.8751; 0.3145 0.3385 0.1834; 0.4356 0.3394 0.4342; 0.3120 0.3344 0.6843; 0.4355 0.3410 0.9316; 0.3833 0.6056 0.1269; 0.3684 0.6050 0.3757; 0.3819 0.6047 0.6255; 0.3628 0.6077 0.8760; 0.3145 0.8377 0.1864; 0.4360 0.8375 0.4345; 0.3141 0.8388 0.6811; 0.4378 0.8397 0.9347; 0.6306 0.1480 0.1250; 0.6183 0.1493 0.3759; 0.6305 0.1469 0.6250; 0.6194 0.1486 0.8751; 0.5642 0.4142 0.1854; 0.6850 0.4126 0.4352; 0.5635 0.4135 0.6854; 0.6848 0.4123 0.9360; 0.6303 0.6473 0.1247; 0.6178 0.6475 0.3761; 0.6306 0.6451 0.6247; 0.6164 0.6465 0.8770; 0.5650 0.9140 0.1881; 0.6864 0.9141 0.4361; 0.5654 0.9150 0.6877; 0.6883 0.9135 0.9350; 0.8818 0.1047 0.1248; 0.8682 0.1055 0.3760; 0.8808 0.1039 0.6257; 0.8687 0.1011 0.8748; 0.8134 0.3377 0.1806; 0.9347 0.3397 0.4356; 0.8123 0.3357 0.6835; 0.9349 0.3354 0.9311; 0.8809 0.6062 0.1271; 0.8697 0.6046 0.3757; 0.8828 0.6040 0.6265; 0.8665 0.6057 0.8761; 0.8136 0.8372 0.1840; 0.9366 0.8398 0.4326; 0.8130 0.8369 0.6863; 0.9410 0.8336 0.9398"}}, "notes_on_the_results": {"doubts": ["The cell that is listed as the monoclinic phase is strongly distorted, and lies 42% of the way to the tetragonal phase.", "The cell that is listed as tetragonal is so only on average. It has distorted with the cell's own period, and only 0% of the Hf and Zr that could have eight bonds keep them. An undistorted tetragonal phase would lie higher."]}, "run_times": ["one phase's search with PET-MAD, and its r²SCAN+rVV10 relaxations in our DFT code, 5 runs (96 atoms): 59 to 85 s each on 4 vCPUs (AMD EPYC).", "r²SCAN+rVV10 single points in our DFT code with a vacancy on each distinct site, and relaxations with steps from PET-MAD, 4 runs (95 atoms): 2,532 to 3,809 s each on 4 vCPUs (AMD EPYC).", "tighter r²SCAN+rVV10 relaxations of the phases in our DFT code, 6 runs (95 atoms): 46 to 128 s each on 8 vCPUs (AMD EPYC, Intel Xeon).", "one phase's r²SCAN+rVV10 relaxations in our DFT code as a clamped film, with starts and steps from PET-MAD, 5 runs (95 atoms): 488 to 1,555 s each on 8 vCPUs (Intel Xeon).", "r²SCAN+rVV10 single points in our DFT code with a vacancy on each distinct site, and relaxations with steps from PET-MAD (95 atoms): 2,154 s on 8 vCPUs (AMD EPYC).", "r²SCAN+rVV10 single points in our DFT code, with a search for lower electronic states and Bader charges (95 atoms): 5,072 s on 8 vCPUs (Intel Xeon).", "the phases, bands and saddle relaxed again in r²SCAN, in our DFT code, with steps from PET-MAD (95 atoms): 7,015 s on 8 vCPUs (AMD EPYC 9755).", "tighter r²SCAN relaxations of the phases in our DFT code (95 atoms): 321 s on 8 vCPUs (AMD EPYC 9755).", "r²SCAN single points in our DFT code, with a search for lower electronic states (95 atoms): 866 s on 8 vCPUs (AMD EPYC 9755).", "the phases, bands and saddle relaxed again in PBEsol, in our DFT code, with steps from PET-MAD (95 atoms): 3,302 s on 8 vCPUs (Intel Xeon).", "tighter PBEsol relaxations of the phases in our DFT code (95 atoms): 321 s on 8 vCPUs (Intel Xeon).", "PBEsol single points in our DFT code, with a search for lower electronic states (95 atoms): 290 s on 8 vCPUs (Intel Xeon).", "the phases, bands and saddle relaxed again in LDA, in our DFT code, with steps from PET-MAD (95 atoms): 6,217 s on 8 vCPUs (Intel Xeon).", "tighter LDA relaxations of the phases in our DFT code (95 atoms): 330 s on 8 vCPUs (Intel Xeon).", "LDA single points in our DFT code, with a search for lower electronic states (95 atoms): 191 s on 8 vCPUs (AMD EPYC 9755).", "HSE06 single points in our DFT code, with a search for lower electronic states (95 atoms): 70 s on one H100."]}